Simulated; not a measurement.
{"material": "amorphous Ge₄₉Sb₁₈Se₃₃", "family": "selector and phase-change alloys", "design": {"base": "Ge", "second": "Sb", "second_percent": 18, "third": "Se", "third_percent": 33, "fourth": null, "fourth_percent": 0}, "nominal_atomic_percent": {"Ge": 49.0, "Sb": 18.0, "Se": 33.0}, "method": "A learned potential (a NEP) cooled 6 melts of about 100 atoms (starting temperature 1200 K) at 0.7 K/ps, under 0.3 GPa, and another, PET-MAD, annealed them. r²SCAN+rVV10 then relaxed each glass's atoms and volume at 0 K. The melts were cooled under a load, which was chosen to bring six trial glasses near their measured densities. So fast a quench leaves more disorder than a real glass has, and the composition may really crystallise or unmix. The cells were relaxed in r²SCAN+rVV10 at one k-point, without spin, first by VASP and then more tightly by our DFT code, which moved a cell's atoms by up to 0.54 Å. The density, the neighbours, the spectrum and HSE06's levels are our DFT code's, of the cells as it left them. The moduli, the formation energy and any dielectric constant are VASP's, of the cells as VASP had left them. A cell counts as relaxed if no force is over 0.15 eV/Å. A learned potential proposes how the ions follow a strain or a field, and directions in which it slides are pinned. That can leave one cell's modulus a fifth too high. The moduli are Voigt's averages, an upper bound. Neighbours are counted within 0.4 Å of the sum of their covalent radii but not across four-membered rings, and their means are over the atoms. The mean bond length averages each kind of bond's median. The formation energy is from the elements' crystals and molecules, whose runs had their own cutoff and k-meshes, with no correction. The electrons' responses are plain r²SCAN's. The spectrum is our DFT code's, of independent electrons on a 2×2×2 mesh, with the empty bands raised by HSE06's shift. Tauc's line is fitted where α is 100,000 to 400,000 per cm. The index is at 1550 nm, from that spectrum alone. The index leaves out the defects' absorption, below the Tauc gap or under 0.25 eV in r²SCAN. A nearly gapless cell's index can be a fifth from the others'. In plain r²SCAN the mean gap of the cells is 0.42 eV at Γ, but 0.16 eV on the spectrum's mesh, so a gap at Γ can overstate a cell's band gap.", "check_against_measurements": {"summary": "Against measurements on chalcogenide films and glasses, this method's mean error, and its root-mean-square error in a change, were: density 3% low and 4% (32 cases, and 1 with no value); Young's modulus 14% low and 20% (32 cases); index 7% high and 11% (18 cases); dielectric constant κ 4% high and 24% (8 cases, and 2 with no value); Tauc gap 22% low and 29% (27 cases). Over amorphous materials of all sorts, they were 1% high and 2% for 50 bond lengths, and 1% high and 13% for 53 coordination numbers. Between like materials the Tauc gap did no better than predicting no change. There were too few cases to judge dielectric constant κ. No formation energy or thermal conductivity was compared. The check didn't have our DFT code's relaxation, spectra and levels, so the errors with those are untested.", "properties": {"density": {"bar": "met", "least_change_taken_as_resolved": "10%"}, "Young's modulus": {"bar": "missed, with an error in a change of 20%, against a bar of 13% and 44% for predicting no change", "least_change_taken_as_resolved": "22%"}, "refractive index": {"bar": "missed, with an error in a change of 11%, against a bar of 3.5% and 22% for predicting no change", "least_change_taken_as_resolved": "13%"}, "mean bond length": {"bar": "missed, with an error in a change of 2.7% among films, against a bar of 2% and 22% for predicting no change", "least_change_taken_as_resolved": "4%"}, "mean coordination number": {"bar": "missed, with an error in a change of 13% (15% among films), against a bar of 10% and 69% for predicting no change", "least_change_taken_as_resolved": "17%"}}, "failed": {"Tauc gap, between like materials": "an error in a change of 29%, against a bar of 9% and 24% for predicting no change"}}, "density_g_per_cm3": {"mean": 5.157, "standard_error": 0.073, "cells": 6}, "youngs_modulus_gpa": null, "refractive_index": {"mean": 4.433, "standard_error": 0.105, "cells": 6}, "tauc_gap_ev": {"mean": 0.417, "standard_error": 0.053, "cells": 6}, "mean_coordination": {"mean": 3.227, "standard_error": 0.021, "cells": 6}, "mean_bond_length_angstrom": {"mean": 2.551, "standard_error": 0.007, "cells": 6}, "formation_energy_ev_per_atom": {"mean": -0.01, "standard_error": 0.005, "cells": 6}, "reuss_lower_bound_on_youngs_modulus_gpa": null, "neighbours": {"Ge": {"Ge": {"number": 1.81, "median_distance_angstrom": 2.495}, "Sb": {"number": 0.639, "median_distance_angstrom": 2.703}, "Se": {"number": 1.364, "median_distance_angstrom": 2.451}}, "Sb": {"Ge": {"number": 1.741, "median_distance_angstrom": 2.703}, "Sb": {"number": 0.981, "median_distance_angstrom": 2.918}, "Se": {"number": 0.556, "median_distance_angstrom": 2.678}}, "Se": {"Ge": {"number": 2.025, "median_distance_angstrom": 2.451}, "Sb": {"number": 0.303, "median_distance_angstrom": 2.678}}}, "spectrum": {"note": "Near and below the gap it includes the defect states that so fast a quench leaves. There one cell's transition can dominate, and so coarse a mesh can exaggerate it. Points that those lowest transitions dominate are left out.", "photon_energy_ev": [0.9, 1.4, 1.9, 2.4, 2.9, 3.4], "epsilon_2": [7.794, 9.795, 12.108, 13.91, 14.804, 15.049]}, "each_cells_hse06_gap_between_levels_at_gamma_ev": [0.583, 0.629, 0.572, 0.429, 0.676, 0.79], "hse06_shift_of_the_spectrum_ev": 0.265, "each_cells_refractive_index": [4.3, 4.493, 4.013, 4.808, 4.65, 4.382], "notes_on_the_results": {"why_null": "Values of youngs_modulus_gpa and reuss_lower_bound_on_youngs_modulus_gpa that aren't known to be sound are left out.", "remarks": ["Cell 1 gave no response to a field. As VASP had left it, its gap in r²SCAN is under 0.25 eV on the spectrum's finer mesh, which is too narrow for a finite field, and its response is left out.", "Cell 3 gave no response to a field. As VASP had left it, its gap in r²SCAN is under 0.25 eV, which is too narrow for a finite field.", "Cell 4 gave no response to a field. As VASP had left it, its gap in r²SCAN is under 0.25 eV, which is too narrow for a finite field.", "HSE06's highest filled and lowest empty levels at Γ may be a defect's.", "HSE06's shift is how much further apart it puts the six levels on each side of the gap, on average, than r²SCAN does.", "Tauc's line is fitted to the cells' mean r²SCAN spectrum of independent electrons, raised by HSE06's shift, where α is 100,000 to 400,000 cm⁻¹.", "The cells that have a spectrum have a mean density of 5.157 g/cm³.", "These cells' mean spectrum absorbs at the index's wavelength (α is about 70,000 cm⁻¹), so that figure is the real part."]}, "run_times": ["melt and quench on a learned NEP in LAMMPS, and an anneal on PET-MAD-S 1.6, 6 runs (100 atoms): 858 to 1,208 s each on 4 vCPUs (AMD EPYC, Intel Xeon).", "r²SCAN+rVV10 relaxation in our DFT code, 6 runs (100 atoms): 87 to 354 s each on 8 vCPUs (AMD EPYC).", "r²SCAN optical spectrum and HSE06 levels in our DFT code, 6 runs (100 atoms): 103 to 169 s each on 16 vCPUs (AMD EPYC, Intel Xeon)."]}